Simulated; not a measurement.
{"formula": "Gd2Ti2O5Te2", "space_group": "I4/mmm", "property": "relaxed structure and formation energy", "method": {"name": "r²SCAN+rVV10", "program": "dft", "known_error": "On layered crystals in our tests, it missed measured formation enthalpies by 0.08 eV per atom and volumes by 1.9% on average. Its competing phases and elements may have used any of our builds. Put on one zero, their energies agreed within 0.13 meV per atom in nine of ten, but about one magnetic run in fifty ended in another state."}, "notes": ["A learned potential took the relaxation's first steps, and DFT finished it. No distortion of lower symmetry was looked for, except any that an order of spins or orbitals brings, so the crystal may be unstable against one.", "The values with spin–orbit coupling rest on a further run, with no atom moved and the spins started along c. All the others leave it out.", "The hull is built from a list of measured and predicted phases of these elements, in the same method. Most of those were relaxed by a learned potential and then loosely by DFT, which in a few left the potential's cell as it was.", "In our tests the cohesive energies of 22 transition metals missed by 0.4 eV per atom on average, and a compound carries its elements' errors in proportion.", "A label such as O1 counts that element's sites, in the structure's order.", "Our list of phases has no other structure of this formula, so none was compared.", "Without a U, r²SCAN+rVV10 can turn an insulating oxide or halide with moments into a metal."], "caution": "Some of these results are doubtful; see the notes after them.", "values": {"formation_energy_eV_per_atom": -2.925, "energy_above_hull_meV_per_atom": 49, "cohesive_energy_eV_per_atom": 6.35, "band_gap_eV": 0.0, "states_at_fermi_level_per_eV_per_atom": 0.16, "unenhanced_sommerfeld_coefficient_mJ_per_K2_per_mol_of_atoms": 0.38, "density_g_per_cm3": 6.24, "volume_Å3_per_atom": 18.04, "magnetic_order": "antiferromagnetic", "kind_of_order_is_decided_in_this_method": false, "net_moment_μB_per_formula_unit": 0.0, "formation_energy_with_spin_orbit_eV_per_atom": -2.924, "band_gap_with_spin_orbit_eV": 0.0, "states_at_fermi_level_with_spin_orbit_per_eV_per_atom": 0.17, "dimensions_of_bonding": 2, "is_polar": false, "nearest_neighbours_Å": {"Ti–O": 1.79, "Gd–O": 2.42, "Gd–Te": 3.11}, "neighbours": {"Gd": "4 O at 2.42 Å and 4 Te at 3.11 Å [GdO₄Te₄ square antiprism]", "Ti": "5 O (1 at 1.79 and 4 at 1.97 Å), 4 Gd at 3.32 Å and 1 Te at 3.38 Å", "O1": "2 Ti at 1.79 Å (180° apart)", "O2": "2 Ti at 1.97 Å (155° apart) and 2 Gd at 2.42 Å", "Te": "4 Gd at 3.11 Å and 1 Ti at 3.38 Å"}, "shortest_distances_of_other_pairs_Å": {"Ti–Ti": 3.59, "Gd–Gd": 3.85}, "lowest_mixture_of_other_formulas": [{"formula": "Gd4TiO4Te4", "space_group": "C2/m", "share_of_atoms": 0.591, "formation_energy_eV_per_atom": -2.693, "structure_is_by_analogy": true}, {"formula": "TiO2", "space_group": "Pbcn", "share_of_atoms": 0.409, "formation_energy_eV_per_atom": -3.38, "structure_is_from": "the Materials Project"}], "energy_above_that_mixture_meV_per_atom": 49}, "structure": {"cell": {"a": 3.854, "c": 26.71}, "sites": [["Gd", "4e", 0, 0, 0.362], ["Ti", "4e", 0, 0, 0.0672], ["O", "2a", 0, 0, 0], ["O", "8g", 0, 0.5, 0.0832], ["Te", "4e", 0, 0, 0.1938]], "relaxed_in": "r²SCAN+rVV10", "before_relaxation": {"source": "a calculated one, made by putting other elements into a structure from the Materials Project or the Crystallography Open Database and relaxing it with the learned potential PET-OMat", "space_group": "I4/mmm", "cell": {"a": 3.903, "c": 27.171}, "sites": [["Gd", "4e", 0, 0, 0.3646], ["Ti", "4e", 0, 0, 0.0669], ["O", "2a", 0, 0, 0], ["O", "8g", 0, 0.5, 0.0826], ["Te", "4e", 0, 0, 0.1917]]}}, "notes_on_the_results": {"notes": ["The states at the Fermi level are averaged over about 0.1 eV. Its bands overlap so little that this average may be what gives it most of them, so they and the Sommerfeld coefficient are only rough.", "Through its 4 O and 4 Te, Gd shares faces with 4 Gd and 4 Ti, and corners with 4 Gd. Through its 5 O and 1 Te, Ti shares faces with 4 Gd, and corners with 5 Ti (Ti–O–Ti 155 to 180°).", "The strongest bonds, judged by their lengths, form layers, and the shortest contact between those is Te–Te at 4.06 Å.", "The formation energy is relative to ferromagnetic hcp Gd, ω-Ti (lower in r²SCAN+rVV10 than its usual form), O₂ molecules and trigonal Te.", "The TiO₂ in the mixture lies 9 meV per atom below its usual form, which is in space group P4_2/mnm (COD 9001681).", "The magnetic order is undecided, since the lowest states are too close to rank with confidence.", "It has no gap, as the valence and conduction bands overlap, by at least 0.12 eV.", "With spin–orbit coupling it has no gap, as the valence and conduction bands overlap by at least 0.18 eV. Without it there is none, as they overlap by at least 0.12 eV. The two overlaps come from different k-points, so a change in them needn't all be the coupling's.", "r²SCAN+rVV10 can choose the wrong magnetic order in a metal."]}, "run_times": {"relaxation_and_ground_state": ["r²SCAN+rVV10 single point, 6 runs (11 atoms, spin-polarised): from 12 s (49 k-points) to 20 s (144 k-points, light settings) on 4 vCPUs (Intel Xeon), summing to 1.7 min.", "r²SCAN+rVV10 single point, 8 runs (22 atoms, spin-polarised, light settings): from 12 s (72 k-points) to 30 s (100 k-points) on 16 vCPUs, summing to 2.9 min.", "r²SCAN+rVV10 relaxation, 4 runs (spin-polarised): from 12 s (11 atoms, 484 k-points, 2 steps) to 3.2 min (22 atoms, 324 k-points, 4 steps) on 16 vCPUs (Intel Xeon), summing to 4.2 min.", "r²SCAN+rVV10 single point with band energies, 3 runs (22 atoms, 324 k-points, spin-polarised): from 92 s (bands at 30 k-points) to 3.4 min (bands at 172 k-points) on 16 vCPUs (Intel Xeon), summing to 6.8 min.", "r²SCAN+rVV10 single point with density of states (22 atoms, 60 k-points, 480-point k-mesh for the density of states, spin-polarised): 95 s on 16 vCPUs (Intel Xeon).", "r²SCAN+rVV10+SOC single point with density of states (22 atoms, 60 k-points, 480-point k-mesh for the density of states): 2.6 min on 16 vCPUs (Intel Xeon).", "r²SCAN+rVV10+SOC single point with band energies (22 atoms, 60 k-points, bands at 14 k-points): 79 s on 16 vCPUs (Intel Xeon).", "Together these used 5.3 vCPU-hours."]}}